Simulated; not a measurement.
{"formula": "C16H12Br2F2S2", "space_group": "P-1", "property": "relaxed structure and formation energy", "method": {"name": "r²SCAN+rVV10", "program": "dft", "known_error": "On molecular and organic crystals with hydrogen in our tests, none with a Hubbard U, it put 14 formation energies 0.1 eV per atom below their measured enthalpies, and made volumes 5% too small, on average. Its competing phases and elements may have used any of our builds. Put on one zero, their energies agreed within 0.13 meV per atom in nine of ten, but about one magnetic run in fifty ended in another state."}, "notes": ["The hull is built from a list of measured and predicted phases of these elements, in the same method. Most of those were relaxed by a learned potential and then loosely by DFT, which in a few left the potential's cell as it was.", "The formation energy leaves out zero-point energy, which matters with so much hydrogen.", "The cohesive energy is relative to free atoms, and not to free molecules.", "An organic compound can lie far above the hull and still keep, since its bonds change only over high barriers.", "The groups are judged by their atoms' distances, and leave out bonds to metals.", "A label such as C1 counts that element's sites, in the structure's order.", "Our list of phases has no other structure of this formula, so none was compared.", "In a crystal of molecules, the gap in r²SCAN+rVV10 was typically 35 to 45% narrower than by G₀W₀ in our tests."], "structure": {"cell": {"a": 6.839, "b": 9.651, "c": 12.692, "alpha": 71.04, "beta": 73.9, "gamma": 76.92}, "sites": [["C", "2i", 0.0093, 0.0645, 0.2128], ["C", "2i", 0.0356, 0.9233, 0.6764], ["C", "2i", 0.0697, 0.8158, 0.8682], ["C", "2i", 0.0808, 0.5073, 0.3265], ["C", "2i", 0.1419, 0.793, 0.6536], ["C", "2i", 0.1458, 0.9335, 0.1781], ["C", "2i", 0.1724, 0.6842, 0.8457], ["C", "2i", 0.207, 0.6691, 0.7362], ["C", "2i", 0.2245, 0.3786, 0.291], ["C", "2i", 0.295, 0.5246, 0.7098], ["C", "2i", 0.2755, 0.3739, 0.1781], ["C", "2i", 0.3052, 0.2558, 0.3699], ["C", "2i", 0.3849, 0.2477, 0.1484], ["C", "2i", 0.4081, 0.1276, 0.3412], ["C", "2i", 0.4441, 0.1187, 0.2296], ["C", "2i", 0.4681, 0.0265, 0.796], ["H", "2i", 0.0231, -0.0123, 0.3902], ["H", "2i", -0.0021, 0.4695, 0.4151], ["H", "2i", 0.0568, 0.8453, 0.1923], ["H", "2i", 0.1662, 0.5925, 0.3234], ["H", "2i", 0.2212, 0.5922, 0.914], ["H", "2i", 0.2144, 0.9651, 0.0868], ["H", "2i", 0.2185, 0.4686, 0.1146], ["H", "2i", 0.3578, 0.5395, 0.6186], ["H", "2i", 0.346, 0.0853, 0.7506], ["H", "2i", 0.4166, 0.4646, 0.7554], ["H", "2i", 0.4051, 0.013, 0.887], ["H", "2i", 0.4568, 0.0305, 0.406], ["S", "2i", 0.1074, 0.3956, 0.7598], ["S", "2i", 0.3473, 0.8421, 0.2566], ["Br", "2i", 0.2717, 0.2632, 0.5225], ["Br", "2i", 0.4471, 0.2555, 0.9906], ["F", "2i", 0.0394, 0.8279, 0.9749], ["F", "2i", 0.1737, 0.7833, 0.5459]], "relaxed_in": "r²SCAN+rVV10", "before_relaxation": {"source": "a measured one from the Crystallography Open Database", "space_group": "P-1", "cell": {"a": 6.974, "b": 9.68, "c": 12.938, "alpha": 72.3, "beta": 75.76, "gamma": 76.53}, "sites": [["C", "2i", 0.0172, 0.0697, 0.2108], ["C", "2i", 0.0278, 0.9197, 0.6813], ["C", "2i", 0.0598, 0.8093, 0.8667], ["C", "2i", 0.0952, 0.5135, 0.3234], ["C", "2i", 0.1325, 0.7918, 0.6568], ["C", "2i", 0.1518, 0.9395, 0.1753], ["C", "2i", 0.1606, 0.6805, 0.8418], ["C", "2i", 0.1935, 0.667, 0.735], ["C", "2i", 0.2339, 0.3832, 0.2883], ["C", "2i", 0.278, 0.5211, 0.7075], ["C", "2i", 0.2827, 0.3783, 0.1795], ["C", "2i", 0.312, 0.26, 0.3655], ["C", "2i", 0.3888, 0.2531, 0.1493], ["C", "2i", 0.413, 0.1327, 0.3353], ["C", "2i", 0.4459, 0.1243, 0.2275], ["C", "2i", 0.4686, 0.0215, 0.7998], ["H", "2i", 0.0134, 0.0003, 0.3748], ["H", "2i", 0.0319, 0.4801, 0.4001], ["H", "2i", 0.07, 0.8672, 0.1829], ["H", "2i", 0.1759, 0.5849, 0.3192], ["H", "2i", 0.2073, 0.6016, 0.897], ["H", "2i", 0.21, 0.9717, 0.0976], ["H", "2i", 0.2432, 0.4614, 0.1252], ["H", "2i", 0.3191, 0.5385, 0.6279], ["H", "2i", 0.3491, 0.0654, 0.7681], ["H", "2i", 0.3965, 0.4762, 0.7399], ["H", "2i", 0.4291, 0.0044, 0.8794], ["H", "2i", 0.4597, 0.0513, 0.3887], ["S", "2i", 0.1002, 0.3942, 0.7567], ["S", "2i", 0.3546, 0.8499, 0.2515], ["Br", "2i", 0.2781, 0.2626, 0.5153], ["Br", "2i", 0.4476, 0.2612, 0.9961], ["F", "2i", 0.0293, 0.8184, 0.9722], ["F", "2i", 0.1649, 0.7844, 0.5499]]}}, "values": {"formation_energy_eV_per_atom": -0.116, "energy_above_hull_meV_per_atom": 193, "cohesive_energy_eV_per_atom": 4.89, "band_gap_eV": 3.16, "gap_is_direct": false, "least_direct_gap_eV": 3.17, "density_g_per_cm3": 2.06, "volume_Å3_per_atom": 11.07, "magnetic_order": "none", "covalent_groups_of_non_metals_per_formula_unit": {"C16H12Br2F2S2": 1}, "dimensions_of_bonding": 0, "is_polar": false, "nearest_neighbours_Å": {"C–H": 1.08, "C–F": 1.35, "C–C": 1.38, "C–S": 1.82, "C–Br": 1.91}, "neighbours": {"C1, C8, C9 and C15": "3 C at 1.39 to 1.51 Å", "C2, C7, C11 and C14": "1 H at 1.08 Å and 2 C at 1.38 to 1.40 Å (C–C–C 120 to 121°)", "C3 and C5": "1 F at 1.35 Å and 2 C at 1.38 to 1.39 Å", "C4, C6, C10 and C16": "2 H at 1.09 to 1.10 Å (106 to 109° apart), 1 C at 1.49 to 1.51 Å and 1 S at 1.82 to 1.83 Å (C–C–S 113 to 116°)", "C12 and C13": "2 C at 1.38 to 1.40 Å (122° apart) and 1 Br at 1.91 Å", "H1, H2, H3, H4, H5, H6, H7, H8, H9, H10, H11 and H12": "1 C at 1.08 to 1.10 Å", "S1 and S2": "2 C at 1.82 to 1.83 Å (102 to 104° apart)", "Br1 and Br2": "1 C at 1.91 Å", "F1 and F2": "1 C at 1.35 Å"}, "lowest_mixture_of_other_formulas": [{"formula": "C", "share_of_atoms": 0.441}, {"formula": "H3SBr", "space_group": "R3m", "share_of_atoms": 0.294, "formation_energy_eV_per_atom": -0.253, "structure_is_from": "OQMD"}, {"formula": "CH4", "space_group": "I-43m", "share_of_atoms": 0.147, "formation_energy_eV_per_atom": -0.258, "structure_is_from": "the Materials Project"}, {"formula": "HF", "space_group": "Cmc2_1", "share_of_atoms": 0.118, "formation_energy_eV_per_atom": -1.678, "structure_is_from": "our own calculations"}], "energy_above_that_mixture_meV_per_atom": 193}, "measured": ["Measured at 298 K: a = 6.974 Å, b = 9.680 Å, c = 12.938 Å, α = 72.30°, β = 75.76° and γ = 76.53° (Hao and Wu, Acta Crystallographica E, 2010; COD 2226948). The relaxed volume is 5.3% smaller. In the measured cell, the relaxed fractional coordinates put every atom but H within 0.15 Å of its measured place, and every H within 0.29 Å. A measured place of H is often rough, above all where it was found with X-rays, which hardly see H and put it too near the atom that it is bonded to."], "notes_on_the_results": {"notes": ["DFT reaches this structure both by itself and after a learned potential has taken the relaxation's first steps. No distortion of lower symmetry was looked for, except any that an order of spins or orbitals brings, so the crystal may be unstable against one.", "Its volume ends 5% smaller than in the measured structure from which it began. The calculation leaves out thermal and zero-point expansion.", "The strongest bonds, judged by their lengths, form separate C₁₆H₁₂S₂Br₂F₂ groups, and the shortest contact between those is H–H at 2.42 Å. Between atoms other than H it is C–C at 3.26 Å.", "The formation energy is relative to graphite, H₂ molecules, orthorhombic S₈, solid Br₂ and F₂ molecules.", "No moments survive from a start with parallel spins.", "The band gap is indirect, from a point near k = (0.25, 0.05, −0.36) to the zone-boundary point k = (0, 0, 0.5). At their nearest, the two edges' k-points lie 0.23 Å⁻¹ apart. The least direct gap lies at the zone-boundary point k = (0, 0, 0.5). Here k is in the reciprocal axes of the conventional cell."]}, "run_times": {"relaxation_and_ground_state": ["The learned potential PET-MAD, first guess at the structure, which DFT may not use (68 atoms): 72 s on 4 vCPUs (AMD EPYC).", "r²SCAN+rVV10 single point, 2 runs (68 atoms, spin-polarised): 14 s (12 k-points) and 20 s (18 k-points) on 16 vCPUs.", "r²SCAN+rVV10 relaxation, 5 runs (68 atoms): from 18 s (18 k-points, 2 steps) to 82 s (12 k-points, 14 steps) on 16 vCPUs (Intel Xeon), summing to 4.0 min.", "r²SCAN+rVV10 single point with band energies, 3 runs (68 atoms, 18 k-points): from 23 s (bands at 45 k-points) to 46 s (bands at 69 k-points) on 16 vCPUs, summing to 1.8 min.", "Together these used 1.8 vCPU-hours."]}}